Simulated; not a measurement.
{"formula": "Y2Zr2O7", "space_group": "Fd-3m", "property": "large polarons", "method": {"name": "r²SCAN, by Fröhlich's model and Feynman's solution of it, from the band masses, the Born charges and the vibrations at Γ", "program": "dft", "known_error": "In our tests on six simple semiconductors and halides, the electrons' coupling lay within 20% of the value that follows from measurements in five (listed by Devreese, arXiv:cond-mat/0004497) and was half of it in CuCl (whose measured phonon we took from memory), and holes, edges of d or f bands and compounds of Pb, Bi or Po weren't tested."}, "notes": ["Masses are in electron masses, at the polar phonons' energy from each band edge, and α is the Fröhlich coupling. The model leaves out short-range forces, which can trap a carrier whatever its α.", "The remaining notes are on the crystal's structure and ground state.", "The gap in r²SCAN is typically 20 to 30% too narrow, by our tests."], "caution": "The crystal's structure or ground state is in some doubt; see the notes after the results.", "structure": {"origin_choice": 2, "cell": {"a": 10.493}, "sites": [["Y", "16c", 0, 0, 0], ["Zr", "16d", 0.5, 0.5, 0.5], ["O", "8a", 0.125, 0.125, 0.125], ["O", "48f", 0.4099, 0.125, 0.125]], "relaxed_in": "r²SCAN", "starting_structure": "a calculated one from the Materials Project"}, "values": {"electron_frohlich_coupling": 2.58, "electron_polaron_binding_meV": 187, "electron_polaron_mass_m_e": 1.3, "hole_frohlich_coupling": null, "hole_polaron_binding_meV": null, "hole_polaron_mass_m_e": null, "mean_longitudinal_polar_phonon_meV": 70}, "ground_state": {"method": "r²SCAN", "program": "dft", "energy_above_hull_meV_per_atom": 55, "magnetic_order": "none"}, "notes_on_the_results": {"notes": ["ε∞ is 4.37 and ε₀ is 40.3, and 1/ε∞ − 1/ε₀, as a mean over directions, is 0.204. The longitudinal polar modes that screen most lie between 30 and 86 meV.", "Electrons, at Γ: the conductivity mass is 0.79, and α uses ⟨√m⟩² = 0.79. Summed over the polar modes, α is 2.58, and with a mean phonon of 70 meV the length √(ħ/2mω) is 8.3 Å. The polaron is bound by 187 meV, and its mass is 1.3.", "Holes, at X: the conductivity mass is 1.4, and α uses ⟨√m⟩² = 1.5, over 2 bands. Summed over the polar modes, α is 3.54, and with a mean phonon of 70 meV the length √(ħ/2mω) is 6.1 Å. The polaron is bound by 260 meV, and its mass is 3.4. The bands' mixing, which is left out, would make the polaron heavier. By direction and band, the masses run from about 0.76 to 3.8 or more, so one mass stands for them only roughly. None of these numbers for the holes counts as a value, since in r²SCAN another valley at Γ, or a flat stretch of the band, lies within 0.05 eV of their edge, and the model leaves that out.", "The remaining notes are on the crystal's structure and ground state.", "Learned potentials relaxed some other structures of this formula and put them higher, and DFT didn't calculate them, so one may still be lower."]}, "run_times": {"this_property": ["r²SCAN DFPT Γ-point phonons, permittivity and Born charges with their ground state (22 atoms, 3×3×3 k-mesh, further k-points of its own for the field's response): 33 s on 16 vCPUs (AMD EPYC).", "r²SCAN single point with band energies, 2 runs (22 atoms, 3×3×3 k-mesh): 8 s (bands at 49 k-points) and 10 s (bands at 56 k-points) on 16 vCPUs (AMD EPYC).", "r²SCAN single point with band energies, 2 runs (22 atoms, 3×3×3 k-mesh, bands at 2 k-points): 5 s each on 4 vCPUs (AMD EPYC).", "Together these used 14 vCPU-minutes."]}}